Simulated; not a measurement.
{"formula": "Y2PdN2", "space_group": "I4/mmm", "property": "plasma frequency and Fermi velocity", "method": {"name": "r²SCAN", "program": "The DFT code and BoltzTraP2 26.3.1", "known_error": "In our tests on 28 metals, its plasma frequencies missed the measured ones by 13% in the median and were mostly too high, most of all in the magnets Fe and FeSn, at 1.7 and 2.6 times the measured."}, "caution": "Some of these results are doubtful; see the notes after them.", "values": {"plasma_frequency_eV": null, "rms_fermi_velocity_1e5_m_per_s": null, "resistivity_times_mean_free_path_1e-16_ohm_m2": null}, "structure": {"cell": {"a": 3.432, "c": 12.804}, "sites": [["Y", "4e", 0, 0, 0.3445], ["Pd", "2a", 0, 0, 0], ["N", "4e", 0, 0, 0.1649]], "relaxed_in": "r²SCAN", "starting_structure": "a calculated one from the Alexandria database"}, "ground_state": {"method": "r²SCAN", "program": "dft", "energy_above_hull_meV_per_atom": 8, "magnetic_order": "none"}, "notes_on_the_results": {"notes": ["BoltzTraP2 interpolated the bands from 12054 irreducible k-points. The sums over the Fermi surface are at 300 K, without spin–orbit coupling. The plasma frequency is Drude's, unscreened. All electrons are taken to have one mean free path λ, which isn't calculated. Correlations that make electrons heavier are left out. The figures below failed a check, so they are only a guide, and aren't given as values.", "The plasma frequency is 0.64 eV in the ab plane and 0.46 along c, with a root mean square of 0.59. The root-mean-square velocity is 4.19 × 10⁵ m/s. On their own k-mesh, these sums have 0.011 states per eV and atom at the Fermi level.", "The resistivity times λ is 524 × 10⁻¹⁶ Ω m² in the ab plane and 1300 along c, with a harmonic mean of 651. A product of over 999 isn't given as a value, since it is only rough, and the k-mesh's noise can make it far too low.", "With under 0.02 states per eV and atom at the Fermi level the sums are unsure, since the k-meshes may miss or misjudge such small pockets of carriers.", "The remaining notes are on the crystal's structure and ground state.", "The ground state's bands, in r²SCAN, touch or overlap only slightly, and that functional can close a real gap."]}, "run_times": {"this_property": ["r²SCAN single point with band energies, 7 runs (5 atoms, 400 k-points): from 8 s (bands at 108 k-points) to 15 s (bands at 320 k-points) on 4 vCPUs (AMD EPYC), summing to 80 s.", "r²SCAN single point with band energies, 9 runs (5 atoms, 400 k-points): from 6 s (bands at 638 k-points) to 21 s (bands at 2,411 k-points) on 16 vCPUs, summing to 2.0 min.", "BoltzTraP2, band interpolation and Boltzmann transport, 4 runs (5 atoms, 3 bands): from 3 s (108 irreducible k-points) to 17 s (1,624 irreducible k-points) on 4 vCPUs (AMD EPYC), summing to 30 s.", "BoltzTraP2, band interpolation and Boltzmann transport, 2 runs (5 atoms, 3 bands): 1.9 min (4,350 irreducible k-points) and 12 min (12,054 irreducible k-points) on 32 vCPUs.", "Together these used 8.0 vCPU-hours."]}}